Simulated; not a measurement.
{"material": "amorphous La₀.₅Y₀.₅O₀.₉₁N₀.₃₉ on GaN", "family": "amorphous insulators on GaN and silicon carbide", "design": {"channel": "GaN", "host": "La", "guest": "Y", "share": 0.5, "nitrogen": 0.3}, "what": "band alignment of amorphous La₀.₅Y₀.₅O₀.₉₁N₀.₃₉ on GaN(0001)", "method": "The line-up is the mean of 10 stacks in r²SCAN, and the insulator's edges are the median of 6 vibrating cells in dielectric-dependent PBE0. All were quenched with the learned potential PET-MAD. The channel's edges are HSE06's, with spin–orbit coupling. The code is our DFT code, but for the channel's lattice and spin–orbit shift and the permittivity, which are VASP's. The interfaces are abrupt, with no interlayer. A stack has a gap if r²SCAN gives it over 0.3 eV at its one k-point. The others are averaged in, and the barriers are unsound if they are the majority. The optical permittivity is from r²SCAN in VASP.", "check_against_measurements": {"summary": "Barriers for holes were compared with 18 photoemission values from three groups, mostly of simple oxides on GaN. A change of insulator within one group's values was 0.63 eV off, against 1.03 eV for predicting no change, but among the metal oxides alone it was hardly better than predicting no change. Barriers for electrons failed the same check (1.6 eV off, no better than no change), and oxynitrides, the interface's own dipole and the other properties are unchecked.", "properties": {"barrier for holes": {"bar": "missed, with an error in a change of 0.63 eV, where 0.5 was allowed and predicting no change gives 1.03", "least_change_taken_as_resolved": "0.65 eV"}}, "failed": {"barrier for electrons": "an error in a change of 1.63 eV, against a bar of 0.50 and 1.60 for predicting no change"}}, "known_limit": "Against 12 measured cases on GaN and SiC, ten of this method's conduction edges were within about 0.8 eV, as often high as low. MgO's was about 3 eV too low, and that of an oxide of Al and Ti 1.5 eV too high. So a change in the barrier for electrons between insulators was no better than predicting none.", "caveats": ["By our own rule, a cell is partly crystallised if its cations' strongest Bragg peak is over half a perfect crystal's. Glassy ones have 0.15 to 0.4 of it, and some lie between.", "The hybrid's gaps of these glasses can miss those of real films by about 2 eV either way. Silica's is 9.9 eV against a measured 8.9 (Afanas'ev and Stesmans, 2000), and MgO's barriers on GaN are 2.3 eV for holes and 0.1 for electrons, against a measured 1.2 and 2.8 (Supardan and colleagues, 2019)."], "against_photoemission": "This very pair wasn't compared. In the check's La₂O₃ on GaN, the barrier for holes is 0.97 eV below one group's measured value. Nitrogen moves the valence edge, and this design may miss by another amount.", "percent_of_stacks_with_a_gap": 90.0, "channel_gap_ev": 3.154, "values": {"electron_barrier_ev": 0.518, "hole_barrier_ev": -0.515, "insulator_gap_ev": 3.158, "density_g_cm3": 5.475, "optical_permittivity": 4.815}, "standard_errors_of_sampling": {"electron_barrier_ev": 0.107, "hole_barrier_ev": 0.099, "insulator_gap_ev": 0.099, "density_g_cm3": 0.058, "optical_permittivity": 0.045}, "partly_crystallised_but_counted_with_the_rest": {"stacks": "0 of 10", "cells_of_the_glass": "0 of 6"}, "definitions": "The barrier for holes is the channel's valence edge less the insulator's, and that for electrons is the insulator's conduction edge less the channel's. By our own rule, the glass's valence edge passes over one filled level for every 20 anions, which in oxides usually puts it 0.2 to 0.7 eV under the highest, and with nitrogen can put it further. Its conduction edge passes over up to as many empty levels that are spread over fewer than ten atoms.", "run_times": ["r²SCAN and HSE06 on the channel's crystal in our DFT code (4 atoms): 11 s on 16 vCPUs (Intel Xeon).", "melt, quench and vibrations of the glass with PET-MAD, 6 runs (97 atoms): 1,298 to 1,517 s each on 4 vCPUs (AMD EPYC).", "r²SCAN relaxation of the glass in our DFT code, 6 runs (97 atoms): 218 to 1,048 s each on 16 vCPUs (AMD EPYC, Intel Xeon).", "levels of the glass in our DFT code, once with HSE06 and twice with dielectric-dependent PBE0, 6 runs (97 atoms): 359 to 1,038 s each on 16 vCPUs (Intel Xeon).", "melt and quench of the insulator on the channel with PET-MAD, 10 runs (277 atoms): 1,206 to 1,757 s each on 16 vCPUs (AMD EPYC).", "r²SCAN relaxation of the stack in our DFT code, 10 runs (367 atoms): 575 to 2,028 s each on 16 vCPUs (AMD EPYC, Intel Xeon)."]}